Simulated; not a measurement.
{"formula": "Sr2Ag3Au", "space_group": "Cm", "property": "surface energy and work function", "of": {"face": "(0 0 1)", "terminations": ["Ag, with Ag at 1.00 Å and Sr at 1.08 Å beneath it as cut", "Ag, with SrAu at 1.07 Å beneath it as cut"]}, "method": {"name": "r²SCAN on a slab", "program": "dft", "known_error": "In our r²SCAN tests, work functions were 0.2 eV too low on average and up to 0.7 (37 faces of 16 crystals), and five elements' mean surface energies within 21% of measurement; compounds' are untested."}, "notes": ["The surface stress is rough: in our test on one face of a metal, it went from 0.8 to 1.9 N/m with the mesh and the thickness.", "The cut breaks 18.7 Sr–Ag (3.30 to 3.48 Å), 7.5 Ag–Ag (2.80 to 2.99 Å), 3.7 Ag–Au (3.06 Å), 3.7 Sr–Au (3.56 Å) and 3.7 Sr–Sr (3.92 Å) bonds per nm², for the two new faces together.", "The slab's two sides differ, so its energy and stress are their means, and any pair of numbers is in the order of the terminations.", "The slab is bare and stoichiometric. A learned potential (PET-OMat) chose its cut and starting positions, from which r²SCAN relaxed it, with its middle held. A reconstruction may have been missed, and no other thickness was tried.", "The values leave out spin–orbit coupling."], "values": {"mean_surface_energy_J_per_m2": 0.67, "work_function_eV": [3.34, 3.36], "mean_tensile_surface_stress_averaged_over_directions_N_per_m": 0.3, "outer_atoms_move_out_from_slab_middle_A": [{"Ag": -0.24}, {"Ag": -0.24}]}, "structure": {"cell": {"a": 11.188, "b": 4.787, "c": 7.644, "beta": 132.35}, "sites": [["Sr", "2a", 0, 0, 0], ["Sr", "2a", 0.0864, 0, 0.5898], ["Ag", "2a", 0.3768, 0, 0.5755], ["Ag", "2a", 0.3813, 0, 0.1884], ["Ag", "2a", 0.7052, 0, 0.3989], ["Au", "2a", 0.7047, 0, 0.9979]], "relaxed_in": "r²SCAN", "starting_structure": "a calculated one from the Alexandria database", "slab": {"atoms": 18, "thickness_A": 16.9, "surface_cell": {"a": 4.79, "b": 6.08, "gamma": 113.2}}}, "ground_state": {"method": "r²SCAN", "program": "dft", "energy_above_hull_meV_per_atom": 1, "magnetic_order": "none"}, "notes_on_the_results": {"notes": ["Another cut of this face gives 0.61 J/m², as the mean of its two sides."]}, "run_times": {"this_property": ["The learned potential PET-OMat, first guess at the structure, which DFT may not use (6 atoms): 8 s on 4 vCPUs (AMD EPYC).", "The learned potential PET-OMat, screening and relaxations of candidate slabs, 3 runs (at most 112 atoms): from 25 s (1 face) to 3.0 min (15 faces) on 16 vCPUs (AMD EPYC), summing to 4.0 min.", "r²SCAN relaxation in a fixed cell, 5 runs (cell with vacuum): from 23 s to 67 s (both of those: 18 atoms, 64 k-points, 4 steps) on 16 vCPUs, summing to 3.1 min.", "r²SCAN single point, 8 runs: from 28 s to 76 s (both of those: 18 atoms, 144 k-points, cell with vacuum) on 16 vCPUs, summing to 5.8 min.", "Together these used 3.5 vCPU-hours.", "These runs were for 5 cuts of its faces together."]}}